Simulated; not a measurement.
{"material": "amorphous Ta₅₉Hf₄₁ oxide", "nominal_atomic_percent": {"Hf": 12.44, "O": 69.65, "Ta": 17.91}, "how_its_cells_were_made": "The learned potential PET-MAD-S 1.6 cooled 6 melts of about 100 atoms (starting temperature 4300 to 4500 K) at 95 to 99 K/ps, with its pressure corrected to DFT's, to 45% of their starting temperature, and then to 300 K in a few ps. VASP, in r²SCAN+rVV10 without spin, then relaxed each glass's atoms and volume at 0 K. Springs kept the hot anions from pairing. So fast a quench leaves more disorder than a real glass has, and the composition may really crystallise or unmix.", "cell": "Number 6 of 6. One cell's values scatter about the glass's.", "atoms_in_the_cell": {"Hf": 13, "O": 71, "Ta": 18}, "structure": {"method": "A learned potential's quench, last relaxed in r²SCAN+rVV10 by our DFT code.", "cubic_cell_side_angstrom": 11.134, "positions_angstrom": {"Hf": [[9.26, 6.36, 1.0], [0.43, 7.38, 9.82], [1.45, 4.34, 0.1], [6.24, 0.38, 2.11], [6.58, 8.15, 0.18], [4.26, 10.14, 9.11], [2.9, 0.79, 1.31], [3.4, 8.7, 0.85], [2.12, 2.21, 9.14], [9.7, 8.94, 6.61], [7.46, 11.06, 10.13], [11.04, 9.77, 0.36], [10.03, 4.44, 7.22]], "O": [[2.79, 9.32, 7.7], [0.66, 8.77, 6.71], [4.58, 4.56, 2.39], [2.49, 2.24, 11.12], [0.78, 4.9, 7.42], [2.52, 2.93, 7.18], [4.11, 10.2, 2.23], [7.87, 8.14, 7.25], [7.37, 5.7, 3.6], [9.99, 8.04, 0.03], [7.59, 8.94, 9.72], [6.64, 3.19, 7.44], [1.69, 5.31, 3.65], [8.43, 1.59, 5.65], [10.54, 0.82, 3.59], [6.18, 6.87, 5.82], [10.38, 9.93, 4.86], [9.37, 7.47, 5.12], [6.8, 6.0, 8.2], [4.4, 5.03, 7.28], [1.95, 9.42, 4.48], [4.52, 6.53, 3.91], [3.2, 10.53, 11.03], [2.36, 0.54, 3.51], [4.69, 8.51, 10.37], [5.48, 9.4, 7.57], [4.27, 8.98, 5.36], [0.58, 9.46, 9.49], [4.6, 1.71, 2.02], [0.51, 0.91, 9.13], [1.03, 11.11, 1.47], [0.34, 3.23, 9.79], [10.55, 4.8, 5.19], [10.07, 7.73, 8.36], [1.16, 0.52, 6.32], [5.13, 7.49, 1.57], [5.55, 0.27, 9.78], [5.83, 4.09, 4.98], [9.77, 2.56, 7.81], [3.67, 0.47, 5.79], [10.1, 5.78, 2.8], [6.68, 10.05, 0.77], [6.89, 2.5, 2.89], [7.98, 9.96, 5.66], [9.32, 5.41, 8.74], [8.02, 11.12, 3.02], [9.93, 2.33, 0.58], [11.1, 5.73, 11.06], [2.65, 7.8, 2.52], [8.27, 4.51, 1.0], [2.73, 5.64, 0.85], [7.42, 0.17, 7.98], [10.2, 10.61, 7.56], [2.82, 0.41, 8.59], [10.83, 9.25, 2.34], [2.7, 4.21, 9.47], [0.93, 2.74, 4.65], [7.71, 7.51, 1.83], [0.93, 3.51, 1.83], [1.52, 8.32, 0.21], [7.75, 6.56, 10.64], [8.29, 4.97, 6.14], [3.6, 2.76, 4.43], [9.68, 11.09, 10.59], [7.4, 1.36, 0.71], [2.58, 6.61, 6.26], [9.55, 3.24, 3.15], [6.41, 8.77, 4.03], [5.56, 0.26, 4.08], [8.23, 1.9, 9.53], [2.12, 6.72, 8.96]], "Ta": [[3.92, 10.55, 4.24], [8.42, 2.84, 1.67], [6.16, 7.14, 3.23], [3.1, 6.02, 2.68], [0.22, 3.99, 3.49], [9.04, 5.83, 4.49], [6.16, 4.98, 6.65], [2.46, 8.41, 6.08], [5.13, 3.19, 3.44], [8.23, 7.03, 8.84], [0.57, 10.48, 3.43], [2.55, 5.28, 7.85], [0.98, 10.52, 7.9], [10.1, 1.81, 9.92], [2.36, 1.88, 5.63], [6.39, 8.75, 6.11], [8.97, 0.15, 4.55], [7.92, 1.84, 7.49]]}}, "density": {"method": "The volume that VASP's r²SCAN+rVV10 gave after the learned potential's quench.", "known_error": "It was 4% from the measured density (root mean square) in 45 oxide glasses and dense films.", "g_per_cm3": 8.08}, "thermal_conductivity": {"method": "Calculated by the harmonic theory of Allen and Feldman, in r²SCAN+rVV10 without spin, by our plane-wave PAW DFT code. That relaxed the cell's atoms again at its volume, to 0.003 eV/Å, and found its force constants by perturbation theory, at 500 eV and Γ. They were interpolated to 4×4×4 wavevectors, with the long-ranged forces of the Born charges. A mode's diffusivity sums its couplings to the others by the heat flux, and we gave that sum's delta function a Gaussian's standard deviation of 1.1 meV, which is four spacings of the lower half of the modes. The modes have Bose–Einstein statistics, and the structure is frozen at every temperature. Anharmonicity, the long free paths of sound waves, any electrons' heat and a film's interfaces are left out.", "known_error": "It usually reads low, and it failed its check on films. For about 55 bulk oxide glasses at room temperature, it gave a median 0.8 of the measured value, and 0.65 to 1.1 for eight in ten. About a quarter of those were measured as diffusivities, which we multiplied by our own heat capacities. For 19 oxide and nitride films the median was 0.8 too, but that range was 0.5 to 1.6, and it predicted the changes between one laboratory's films no better than assuming none. In–Zn and In–Ga–Zn oxides read 0.45 to 0.75, and no oxide of Hf or Zr could be checked. Other temperatures are nearly unchecked, and the cold values can be much lower still, as Si₃N₄'s was at 100 K.", "at_300_k_w_per_m_k": 0.692, "along_x_y_and_z_at_300_k_w_per_m_k": [0.724, 0.645, 0.708], "by_temperature_w_per_m_k": {"100 K": 0.354, "150 K": 0.478, "200 K": 0.571, "250 K": 0.641, "300 K": 0.692, "400 K": 0.76, "500 K": 0.799, "600 K": 0.823}}, "dielectric_response": {"method": "Perturbation theory in r²SCAN+rVV10 by our DFT code, on a shifted 2×2×2 mesh, with the ions' part from the harmonic modes at Γ. One soft mode can dominate that part in a cell.", "known_error": "These weren't themselves checked against measurements. In 356 oxide cells both constants were a median 2% above those of a method in VASP, whose static constant erred by about 25% against measured oxides. That one was 1.6 to 1.8 times too high for five of nine films with much La or Zr, and only 0.4 to 0.6 of the four highest measured constants, those of Nb₂O₅, SrTa₂O₆, LaLuO₃ and a bismuth borate.", "electronic_dielectric_constant": 4.24, "static_dielectric_constant": 17.7, "mean_born_charges_e": {"Hf": 5.16, "O": -2.47, "Ta": 6.0}}, "run_times": ["r²SCAN+rVV10 relaxation, perturbation theory with a field and Allen–Feldman sums in our DFT code (102 atoms): 711 s on 16 vCPUs (AMD EPYC)."]}